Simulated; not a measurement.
{"formula": "MgTiN2", "space_group": "Pnma", "property": "phonon spectrum", "method": {"name": "harmonic phonons by finite displacements in r²SCAN", "program": "The DFT code for the forces and phonopy 4.13 for the interpolation, with our own scripts for the force constants and sums", "known_error": "In our tests of r²SCAN on insulators without moments, the highest optical frequency at Γ, without any longitudinal shift, was typically 1.3% from the measured one (91 crystals) and the entropy at 298 K 1.2% (62), with nine in ten within about 6 and 4%, but one soft polar mode was 30% too low."}, "notes": ["The force constants are from frozen waves at 12 distinct wavevectors, on a superlattice that is at least 12 Å across.", "The LO–TO splitting is from Born charges and ε∞ found by perturbation theory with r²SCAN.", "The optical frequencies at Γ are without the shift of the longitudinal modes.", "The sums over the modes are given whether or not the crystal survives to each temperature, and leave out anharmonicity and thermal expansion.", "An instability between the calculated wavevectors could be missed, as could a weak one to a uniform strain.", "The Debye temperature is that of a Debye spectrum with the same mean frequency, and can lie far from the usual one, which rests on the sound waves.", "The dispersion's lines are in the reciprocal axes of the conventional cell, and run from Γ up to the wave that doubles the primitive cell. A point with * is interpolated, which is least sure for the lowest branches, and can make a real mode imaginary. At ζ = 0 the longitudinal modes have their shift for that direction.", "Wavevectors q are in the reciprocal axes of the conventional cell."], "structure": {"cell": {"a": 6.073, "b": 4.258, "c": 7.077}, "sites": [["Mg", "4c", 0.0839, 0.25, 0.1198], ["Ti", "4c", 0.0772, 0.25, 0.6282], ["N", "4c", 0.4031, 0.25, 0.64], ["N", "4c", 0.4294, 0.25, 0.1117]], "relaxed_in": "r²SCAN", "starting_structure": "a calculated one from the Materials Project"}, "values": {"has_imaginary_modes": false, "highest_frequency_cm-1": 825, "optical_frequencies_at_gamma_cm-1": [119, 132, 140, 178, 186, 190, 194, 269, 289, 303, 315, 318, 337, 338, 342, 350, 362, 367, 369, 381, 393, 397, 412, 436, 449, 454, 489, 496, 530, 540, 540, 542, 561, 563, 564, 573, 574, 582, 615, 615, 645, 657, 747, 753, 756], "highest_longitudinal_frequency_at_gamma_cm-1": 825, "frequencies_at_zone_boundary_cm-1": {"q = (1/2, 0, 0)": [89, 89, 109, 109, 125, 125, 185, 185, 218, 218, 220, 220, 316, 316, 324, 324, 342, 342, 349, 349, 355, 355, 393, 393, 400, 400, 442, 442, 496, 496, 502, 502, 530, 530, 558, 558, 560, 560, 594, 594, 626, 626, 653, 653, 727, 727, 799, 799], "q = (0, 0, 1/2)": [89, 89, 108, 108, 179, 179, 185, 185, 207, 207, 224, 224, 302, 302, 329, 329, 338, 338, 344, 344, 373, 373, 396, 396, 396, 396, 446, 446, 492, 492, 499, 499, 551, 551, 551, 551, 573, 573, 581, 581, 597, 597, 653, 653, 748, 748, 789, 789], "q = (1/2, 0, 1/2)": [114, 114, 119, 119, 149, 149, 181, 181, 244, 244, 268, 268, 269, 269, 295, 295, 337, 337, 342, 342, 360, 360, 386, 386, 406, 406, 478, 478, 487, 487, 505, 505, 528, 528, 528, 528, 579, 579, 579, 579, 626, 626, 649, 649, 770, 770, 771, 771], "q = (0, 1/2, 1/2)": [168, 168, 186, 186, 224, 224, 261, 261, 270, 270, 277, 277, 329, 329, 332, 332, 349, 349, 383, 383, 404, 404, 430, 430, 436, 436, 462, 462, 493, 493, 505, 505, 516, 516, 538, 538, 555, 555, 588, 588, 604, 604, 697, 697, 740, 740, 758, 758], "q = (0, 1/2, 0)": [176, 176, 200, 200, 223, 223, 230, 230, 281, 281, 300, 300, 303, 303, 314, 314, 333, 333, 405, 405, 419, 419, 432, 432, 433, 433, 448, 448, 478, 478, 510, 510, 528, 528, 555, 555, 561, 561, 601, 601, 629, 629, 649, 649, 731, 731, 761, 761], "q = (1/2, 1/2, 1/2)": [184, 184, 184, 184, 256, 256, 256, 256, 274, 274, 274, 274, 288, 288, 288, 288, 387, 387, 387, 387, 411, 411, 411, 411, 456, 456, 456, 456, 482, 482, 482, 482, 521, 521, 521, 521, 569, 569, 569, 569, 666, 666, 666, 666, 759, 759, 759, 759], "q = (1/2, 1/2, 0)": [190, 190, 190, 190, 250, 250, 250, 250, 273, 273, 273, 273, 283, 283, 283, 283, 374, 374, 374, 374, 427, 427, 427, 427, 450, 450, 450, 450, 487, 487, 487, 487, 514, 514, 514, 514, 591, 591, 591, 591, 652, 652, 652, 652, 757, 757, 757, 757]}, "dispersion_cm-1": {"(ζ, 0, 0)": {"ζ = 0": [0, 0, 0, 119, 133, 140, 178, 186, 190, 194, 269, 289, 303, 315, 319, 337, 338, 342, 350, 362, 369, 369, 381, 393, 397, 412, 436, 449, 455, 489, 496, 530, 540, 540, 561, 563, 564, 567, 573, 582, 615, 615, 645, 657, 719, 753, 756, 825], "ζ = 1/4*": [48, 73, 110, 121, 132, 146, 156, 160, 180, 190, 277, 293, 299, 308, 326, 332, 333, 336, 337, 356, 361, 381, 386, 386, 396, 408, 435, 452, 476, 490, 500, 511, 534, 543, 554, 560, 567, 569, 572, 598, 609, 629, 646, 656, 721, 741, 774, 818], "ζ = 1/2": [89, 89, 109, 109, 125, 125, 185, 185, 218, 218, 220, 220, 316, 316, 324, 324, 342, 342, 349, 349, 355, 355, 393, 393, 400, 400, 442, 442, 496, 496, 502, 502, 530, 530, 558, 558, 560, 560, 594, 594, 626, 626, 653, 653, 727, 727, 799, 799]}, "(0, ζ, 0)": {"ζ = 0": [0, 0, 0, 132, 140, 178, 186, 190, 194, 269, 289, 303, 315, 318, 329, 337, 338, 342, 350, 362, 367, 369, 393, 397, 412, 436, 449, 454, 489, 496, 530, 540, 540, 542, 555, 563, 564, 573, 574, 582, 615, 615, 645, 657, 684, 747, 753, 756], "ζ = 1/4": [116, 120, 165, 176, 190, 192, 194, 235, 237, 267, 268, 283, 299, 311, 326, 332, 342, 347, 379, 384, 396, 400, 423, 424, 430, 448, 458, 459, 470, 485, 490, 508, 542, 542, 552, 557, 559, 573, 587, 594, 621, 623, 643, 665, 697, 749, 759, 759], "ζ = 1/2": [176, 176, 200, 200, 223, 223, 230, 230, 281, 281, 300, 300, 303, 303, 314, 314, 333, 333, 405, 405, 419, 419, 432, 432, 433, 433, 448, 448, 478, 478, 510, 510, 528, 528, 555, 555, 561, 561, 601, 601, 629, 629, 649, 649, 731, 731, 761, 761]}, "(0, 0, ζ)": {"ζ = 0": [0, 0, 0, 119, 132, 140, 178, 190, 193, 194, 269, 289, 303, 315, 318, 337, 338, 342, 350, 363, 367, 369, 381, 393, 398, 412, 436, 454, 466, 489, 496, 530, 540, 542, 556, 561, 563, 564, 573, 574, 615, 615, 645, 657, 747, 753, 756, 807], "ζ = 1/4*": [43, 69, 96, 131, 141, 141, 162, 182, 193, 226, 264, 269, 279, 315, 316, 326, 346, 351, 351, 356, 357, 380, 385, 392, 394, 408, 433, 459, 481, 491, 493, 517, 544, 546, 554, 557, 567, 573, 574, 578, 603, 610, 648, 656, 745, 751, 769, 802], "ζ = 1/2": [89, 89, 108, 108, 179, 179, 185, 185, 207, 207, 224, 224, 302, 302, 329, 329, 338, 338, 344, 344, 373, 373, 396, 396, 396, 396, 446, 446, 492, 492, 499, 499, 551, 551, 551, 551, 573, 573, 581, 581, 597, 597, 653, 653, 748, 748, 789, 789]}}, "density_of_states": {"bin_width_cm-1": 50, "percent_of_modes": [0, 1, 3, 9, 5, 9, 11, 8, 9, 10, 10, 9, 5, 4, 2, 6, 0]}, "mean_frequency_cm-1": 427, "mean_frequency_by_element_cm-1": {"Mg": 341, "Ti": 314, "N": 527}, "debye_temperature_of_the_mean_frequency_K": 819, "widest_gap_cm-1": 0, "zero_point_energy_meV_per_atom": 79.4, "vibrational_free_energy_meV_per_atom": {"50 K": 79, "100 K": 79, "200 K": 74, "298 K": 63, "600 K": -5, "1000 K": -148}, "vibrational_entropy_J_per_K_mol_atoms": {"50 K": 0.3, "100 K": 2.0, "200 K": 7.8, "298 K": 13.9, "600 K": 28.2, "1000 K": 40.1}, "isochoric_heat_capacity_J_per_K_mol_atoms": {"50 K": 1.0, "100 K": 4.6, "200 K": 12.6, "298 K": 17.5, "600 K": 22.6, "1000 K": 24.1}, "isochoric_specific_heat_at_298_K_J_per_g_K": 0.699, "mean_on_site_force_constant_N_per_m": {"Mg": 182, "Ti": 353, "N": 249}, "rms_displacement_along_one_axis_at_298_K_Å": {"Mg": 0.068, "Ti": 0.061, "N": 0.066}, "rms_displacement_along_one_axis_at_0_K_Å": {"Mg": 0.048, "Ti": 0.038, "N": 0.052}, "rms_displacement_by_axis_at_298_K_Å": {"Mg": {"a": 0.071, "b": 0.06, "c": 0.071}, "Ti": {"a": 0.056, "b": 0.07, "c": 0.057}, "N": {"a": 0.069, "b": 0.063, "c": 0.068}}}, "ground_state": {"method": "r²SCAN", "program": "dft", "energy_above_hull_meV_per_atom": 36, "magnetic_order": "none"}, "notes_on_the_results": {"notes": ["The zone's boundary is listed only where a wave doubles the cell. The softest mode there has 44% of its kinetic energy on Ti, 30% on N and 27% on Mg, and moves the atoms mostly along c.", "The spectrum has no gap wider than 6 cm⁻¹.", "The remaining notes are on the crystal's structure and ground state.", "The crystal lies 36 meV per atom above another structure of this formula, one from the Materials Project in space group R-3m.", "At its size, the gap in r²SCAN is typically 20 to 40% too narrow, by our tests, and can be under half the real one."]}, "run_times": {"this_property": ["r²SCAN single point, 65 runs: from 15 s (16 atoms, 384 k-points) to 2.4 min (32 atoms, 192 k-points) on 16 vCPUs (AMD EPYC), summing to 71 min.", "r²SCAN single point, 24 runs (64 atoms, 96 k-points): 57 s to 7.0 min each on 16 vCPUs, summing to 56 min.", "r²SCAN DFPT permittivity and Born charges with their ground state (16 atoms, 120 k-points, 616-point k-mesh for the density and further k-points of its own for the field's response): 98 s on 16 vCPUs (AMD EPYC).", "phonopy, phonon spectrum and thermal properties from given force constants (16 atoms): 6 s on 4 vCPUs (Intel Xeon).", "phonopy, phonon density of states from given force constants (16 atoms): 3 s on 4 vCPUs (Intel Xeon).", "phonopy, phonon dispersion from given force constants (16 atoms): 2 s on 4 vCPUs (Intel Xeon).", "Together these used 34 vCPU-hours."]}}